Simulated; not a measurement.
{"film": "amorphous In–Ga–Zn oxide (In:Ga:Zn = 1:2:1)", "defect": "one added H", "method": "Plane-wave PAW DFT in VASP 6.6.1, with the potentials In_d, Ga_d_GW, Zn, O and H, at 450 eV, in a periodic amorphous cell of about 72 metal atoms, made self-consistent at the one k-point (¼, ¼, ¼). Each run begins with a rough one in PBEsol, which in a charged cell gives a BRMIX warning, as it starts from neutral atoms. Every run is a single point at a structure that r²SCAN relaxed in our DFT code, in a cell that a learned potential had quenched. A defect's structure is a minimum from a search about one site. It needn't be the lowest there, nor its charge the stable one. The cell has one defect for about 100 O, and a uniform background cancels any charge. Its O are matched to the perfect film's by the least movement, which also names any vacant site, and a distance from the defect is from the nearest of that site and its H. r²SCAN and LAK are meta-GGAs, and HSE06 is a screened hybrid. A shift is a core electron's binding energy, as XPS sees it, less its element's mean in the perfect cell. An initial-state shift has no hole, and is that of the depth of r²SCAN's 1s level, for the metals too. A shift with the hole comes from the cost in total energy of taking an electron from one atom's O 1s, In 3d, Ga 2p or Zn 2p shell and out of the cell, while the valence electrons relax, without spin, and the atoms and the other core electrons are held. That cost less the 1s level's depth is set against its mean over eight O, or two atoms of that metal, drawn at random from the perfect cell, and the difference is added to the initial-state shift. A defect's cell is aligned with the perfect one on the levels of the half of the atoms that lie furthest from the defect. The atoms described are any hydroxyl's O, the nearest metal to any H on metal and, where electrons are trapped, the nearby metal or pair of metals whose spheres gain most s electrons in r²SCAN. Beside an H, those must also match the metals that hold the electrons in our DFT code. If that leaves no O or no metal, the most changed one is added, which is that within 4 Å whose 1s level the defect moves most, up or down. In, Ga and Zn count as bonded to O within 2.65, 2.35 and 2.5 Å, and to H within 2.45, 2.2 and 2.25, and H to O within 1.3.", "film's_making": "The film is modelled by 8 cubic, periodic and stoichiometric cells of 171 atoms, with no surface and no hydrogen of their own. A learned potential cooled each from a melt, at 10 K/ps from 1,900 to 700 K, at no pressure. r²SCAN relaxed the cells to zero pressure, though a cube keeps a shear stress of about 1 GPa, and aged them: it put a vacancy (neutral, and +2) or a proton at each O, or a hydride beside each metal atom, relaxed, undid that and relaxed again, and kept any form that was over 0.04 eV lower with no O–O or metal–metal bond. A wider search can still find lower ones. A sputtered or ALD film isn't made so, and its structure may differ.", "known_errors": "An initial-state shift can have the wrong sign beside a defect: in our first 450 or so defects, r²SCAN's hole added 0.4 to 1.0 eV at a hydroxyl, and took 0.3 to 1.0 eV from a metal with trapped electrons, 0.2 ± 0.1 from a hydride's metal and 0.1 ± 0.2 from an O beside a vacancy. Beside a charged defect that was alone, with no free carriers, the shifts would be roughly 0.2 eV higher for each positive charge and lower for each negative one, which can be 100% of them, and that isn't added. The few drawn atoms leave the zero of the shifts with a hole unsure by about 0.04 eV, or 8% of a shift of 0.5 eV. In five defects' cells, a cutoff of 600 eV or four k-points moved r²SCAN's shifts by at most 0.01 eV, or 2% of their mean size. Between gases, such shifts were within about 5% of those of PySCF with all electrons, though each metal had only two or three gases. No larger cell was tried, and no second code has repeated a film.", "lab_check": "Against hydroxyls' measured O 1s shifts in eight crystalline hydroxides and oxyhydroxides, r²SCAN's were 14% (0.16 eV) off on average, mostly too small, which passes our bar of 25%. LAK's and HSE06's were 12% off. In amorphous InGaZnO₄, ZnGa₂O₄ and ZnAl₂O₄, seven separations of O 1s from a metal's line, less the same in that metal's own oxide, were 92% (0.23 eV) off in r²SCAN, which misses that bar, though the sources themselves scatter by 0.1 to 0.3 eV. The shifts of metal–metal bonds in GaSe and InSe had the right sign and were 33% too small, but are too few for a test. No shift at a vacancy or a hydride was checked.", "series": "XPS shifts: added H atoms in amorphous In–Ga–Zn oxide (In:Ga:Zn = 1:2:1)", "cell": {"name": "cell 7, site 97", "atoms_with_no_defect": "In18 Ga36 Zn18 O99", "side_Å": 12.81, "film's_density_g/cm³": 5.66}, "charge": "+1", "hydrogen_is": "a hydroxyl", "atoms_within_4_Å_of_the_defect_or_described_below,_by_their_numbers_in_this_cell,_xyz_in_Å": "H 171: 0.00 0.00 0.00; O 161: 0.76 -0.55 0.35; O 97: -1.35 0.79 -0.31; Zn 62: -0.27 -0.08 2.29; In 5: -1.90 -1.38 -0.45; O 76: -0.72 -0.89 -2.22; O 118: 1.00 1.43 -1.85; Ga 26: -1.00 0.97 -2.15; In 13: 2.29 -0.21 -1.31; Ga 43: 1.17 -2.50 0.49; O 94: -1.92 -1.08 1.79; Ga 47: -1.69 2.19 0.91; O 145: -0.49 1.85 2.27; O 75: -0.74 -3.07 0.23; Zn 61: 0.55 3.28 -0.85; O 99: 3.01 -1.66 0.23; O 81: 2.51 0.87 2.40; O 134: 0.88 -2.87 2.25; O 104: -1.19 3.63 -0.12; O 135: 1.97 -1.50 -3.00; Zn 65: -3.59 0.04 1.64; Zn 68: 3.74 -0.19 1.31; O 113: -3.95 -0.38 -0.36", "atoms": [{"line": "O 1s of atom 161", "is": "a hydroxyl's O", "neighbours_(and_how_many_O_each_metal_has)": "Ga at 1.99 Å (5 O), Zn at 2.25 Å (4 O), In at 2.28 Å (6 O); H at 1.003 Å", "from_the_defect_Å": 1.0, "in_the_perfect_film": "Ga at 1.89 Å (5 O), Zn at 2.04 Å (4 O), In at 2.19 Å (6 O), In at 2.32 Å (7 O)", "moved_from_there_Å": 0.34, "initial-state_shift_in_r²SCAN_eV": 0.66, "of_which_the_change_from_the_perfect_film_eV": 0.91, "shift_with_the_hole_eV": {"r²SCAN": 0.97, "LAK": 1.09, "HSE06": 0.97}}, {"line": "Ga 2p of atom 43", "is": "the most changed metal within 4 Å", "neighbours": "O at 1.82, 1.87, 1.99, 2.01 and 2.03 Å; nearest metal In at 3.12 Å", "from_the_defect_Å": 2.8, "in_the_perfect_film": "O at 1.81, 1.87, 1.89, 2.05 and 2.07 Å; nearest metal In at 3.05 Å", "moved_from_there_Å": 0.11, "initial-state_shift_in_r²SCAN_eV": 0.07, "of_which_the_change_from_the_perfect_film_eV": 0.42, "shift_with_the_hole_eV": {"r²SCAN": 0.1, "LAK": 0.1, "HSE06": 0.11}}], "other_atoms_within_4_Å": {"columns": "the atom (and its neighbours), its distance from the defect in Å, its initial-state shift in r²SCAN, and the change in that from the perfect film, in eV", "rows": ["O 97 (InGa2) 1.59 -0.02 0.50", "Zn 62 (4 O) 2.31 -0.10 0.36", "In 5 (6 O, was 7 O) 2.39 0.28 0.28", "O 76 (In2Ga) 2.50 -0.20 0.05", "O 118 (InGa2Zn) 2.54 0.73 0.04", "Ga 26 (5 O) 2.56 0.22 0.13", "In 13 (6 O) 2.64 0.70 0.01", "O 94 (In2Zn2) 2.84 0.18 0.27", "Ga 47 (4 O) 2.92 -0.22 0.09", "O 145 (InGaZn) 2.97 -0.21 0.10", "O 75 (In3Ga) 3.16 0.03 0.30", "Zn 61 (4 O) 3.43 0.24 0.02", "O 99 (In2GaZn) 3.44 0.31 0.13", "O 81 (Ga2Zn) 3.58 0.43 0.03", "O 134 (InGaZn) 3.75 -0.38 0.22", "O 104 (InGaZn) 3.82 -0.04 -0.03", "O 135 (In2Ga2) 3.89 0.07 -0.09", "Zn 65 (4 O) 3.95 0.35 0.13", "Zn 68 (4 O) 3.97 0.20 0.09", "O 113 (In2GaZn) 3.98 0.24 0.33"]}, "initial-state_shifts_in_r²SCAN_of_the_cell's_98_O_other_than_a_hydroxyl's": {"mean_change_from_the_perfect_film_of_the_12_within_4_Å_eV": 0.15, "greatest_eV": {"here": 0.8, "at_the_same_sites_in_the_perfect_film": 0.83}, "number_over_+0.8_eV": {"here": 0, "at_the_same_sites_in_the_perfect_film": 3}}, "rough_addition_to_the_shifts_beside_the_defect_if_it_were_alone,_with_no_background_or_free_carriers,_as_a_point_charge_in_the_film's_calculated_static_permittivity_eV": 0.21, "mean_seconds_for_one_hole_on_16_vCPUs,_with_the_last_two_starting_from_r²SCAN's_orbitals": {"the start in PBEsol": 280, "r²SCAN": 496, "LAK": 536, "HSE06": 3066}, "run_times": ["r²SCAN ground state, with core levels and field gradients, in VASP, 2 runs (171 to 172 atoms): 662 to 1,301 s each on 16 vCPUs (AMD EPYC).", "single points with a core hole in r²SCAN, then LAK, then HSE06, in VASP, 2 runs (172 atoms): 3,964 to 4,798 s each on 16 vCPUs (AMD EPYC).", "LAK ground state, with core levels and field gradients, in VASP (172 atoms): 1,096 s on 16 vCPUs (AMD EPYC).", "HSE06 ground state, with core levels and field gradients, in VASP (172 atoms): 3,337 s on 16 vCPUs (AMD EPYC)."]}